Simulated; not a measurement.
{"formula": "Sr2Pt4Sn3Ge", "space_group": "P-4m2", "property": "plasma frequency and Fermi velocity", "method": {"name": "r²SCAN", "program": "The DFT code and BoltzTraP2 26.3.1", "known_error": "In our tests on 28 metals, its plasma frequencies missed the measured ones by 13% in the median and were mostly too high, most of all in the magnets Fe and FeSn, at 1.7 and 2.6 times the measured."}, "notes": ["BoltzTraP2 interpolated the bands from 228 irreducible k-points. The sums over the Fermi surface are at 300 K, without spin–orbit coupling. The plasma frequency is Drude's, unscreened. All electrons are taken to have one mean free path λ, which isn't calculated. Correlations that make electrons heavier are left out."], "values": {"plasma_frequency_eV": 4.65, "rms_fermi_velocity_1e5_m_per_s": 6.6, "resistivity_times_mean_free_path_1e-16_ohm_m2": 15.5, "lowest_plasma_frequency_eV": 2.54, "highest_plasma_frequency_eV": 5.4, "resistivity_times_mean_free_path_along_best_axis_1e-16_ohm_m2": 11.3, "resistivity_times_mean_free_path_along_worst_axis_1e-16_ohm_m2": 56.2}, "structure": {"cell": {"a": 4.622, "c": 10.501}, "sites": [["Sr", "2g", 0, 0.5, 0.2519], ["Pt", "1a", 0, 0, 0], ["Pt", "1b", 0.5, 0.5, 0], ["Pt", "2g", 0, 0.5, 0.6186], ["Sn", "1c", 0.5, 0.5, 0.5], ["Sn", "2g", 0, 0.5, 0.8727], ["Ge", "1d", 0, 0, 0.5]], "relaxed_in": "r²SCAN", "starting_structure": "a calculated one from the Alexandria database"}, "ground_state": {"method": "r²SCAN", "program": "dft", "energy_above_hull_meV_per_atom": 38, "magnetic_order": "none"}, "notes_on_the_results": {"notes": ["The plasma frequency is 5.40 eV in the ab plane and 2.54 along c, with a root mean square of 4.65. On their own k-mesh, these sums have 0.43 states per eV and atom at the Fermi level.", "The resistivity times λ is 11.3 × 10⁻¹⁶ Ω m² in the ab plane and 56.2 along c, with a harmonic mean of 15.5."]}, "run_times": {"this_property": ["r²SCAN single point with band energies (10 atoms, 196 k-points, bands at 40 k-points): 32 s on 4 vCPUs (AMD EPYC).", "r²SCAN single point with band energies, 4 runs (10 atoms, 196 k-points): from 14 s (bands at 105 k-points) to 41 s (bands at 320 k-points) on 16 vCPUs (AMD EPYC), summing to 1.8 min.", "BoltzTraP2, band interpolation and Boltzmann transport, 3 runs (10 atoms, 7 bands): from 4 s (105 irreducible k-points) to 5 s (228 irreducible k-points) on 4 vCPUs (AMD EPYC), summing to 14 s.", "Together these used 32 vCPU-minutes."]}}